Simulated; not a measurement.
{"formula": "MgSc2S4", "space_group": "Fd-3m", "property": "point defect", "of": {"defect": "Li on Mg's site"}, "method": {"name": "DD-RSH-CAM supercell at one k-point, with the atoms held where r²SCAN left them after a search in PBEsol, and corrected for its size", "program": "VASP 6.6.1, with our DFT code for the band gap and the permittivities, and pydefect 0.10.1 for the correction", "known_error": "Four deep acceptors' levels were 0.4 to 1.2 eV deeper than measured."}, "notes": ["Charges from +1 to −1 were calculated, in a supercell of 56 atoms whose images lie 10.7 Å apart. There, at one mean-value k-point, away from Γ, VASP relaxed eight defect structures with PBEsol, and then, with r²SCAN, the best at each charge that the defect held. A relaxation stops, often at its first step in the second functional, once it is predicted to gain under 4 meV more in the first or 8 meV in the second, and that gain is counted. One that runs out of steps may have up to 50 meV left. The size correction (after Kumagai and Oba) uses a static permittivity of 13.9.", "This Li has no valence electron left to give once the defect's charge is −1, so at +1 the further holes are on the host's atoms, some of which may have formed a new bond. Only the nearest neighbours are listed, so longer bonds may be left out.", "The remaining notes are on the crystal's structure and ground state.", "The gap in r²SCAN is typically 20 to 30% too narrow, by our tests."], "caution": "Some of these results are doubtful; see the notes after them.", "structure": {"origin_choice": 2, "cell": {"a": 10.663}, "sites": [["Mg", "8a", 0.125, 0.125, 0.125], ["Sc", "16d", 0.5, 0.5, 0.5], ["S", "32e", 0.2577, 0.2577, 0.2577]], "relaxed_in": "r²SCAN", "starting_structure": "a measured one from the Crystallography Open Database"}, "values": {"host_band_gap_eV": 3.24, "stable_charges": null, "transition_levels": [{"charges": "+1/-1", "above_valence_band_eV": null, "below_conduction_band_eV": null}]}, "ground_state": {"method": "r²SCAN", "program": "our DFT code", "energy_above_hull_meV_per_atom": 0, "magnetic_order": "none"}, "notes_on_the_results": {"notes": ["VASP then ran DD-RSH-CAM on three of the defect's structures and on the perfect cell, with the atoms held. Those are the states that were stable in r²SCAN or might become so, and the hybrid hasn't tested any other charge. The valence-band top is the perfect cell's highest level, moved by r²SCAN's step from its k-point to the true top, and the gap of 3.2 eV is DD-RSH-CAM's by our DFT code. DD-RSH-CAM's share of exact exchange falls from 100% at short range to 17% at long range, which is the inverse of the crystal's electronic permittivity, and is half way between at 0.4 Å.", "The study in r²SCAN has these doubts. At a charge of +1, but for the move of the valence-band top to HSE06's, holes are bound hardly more deeply than in the perfect crystal, if at all, and may lie on the host. So that charge isn't counted. The charge 0 misses being stable by 0.17 eV. But its hole is taken to move with the valence-band top from r²SCAN to HSE06, which adds 0.35 eV, while those at +1 aren't, in much the same structure. So it may be stable, and its energy and levels aren't settled. Whether a charge more positive than 0 is stable isn't known, since that turns on an energy that this method can't give. The hybrid ran only on its structures, so a level beside a charge of +1 isn't settled here either.", "As the Fermi level rises through the gap, the defect's charge seems to go from +1 to −1. (+1/−1) isn't settled, and came out 0.74 eV above the valence-band top and 2.51 eV below the conduction-band bottom. It takes more than one electron at once (negative U), and there the charge 0 lies 0.48 eV higher.", "Counting from the valence-band top, the study from r²SCAN's energies, in HSE06's gap of 2.6 eV, has (+1/−1) at 0.34 eV. That puts (+1/−1) 2.29 eV below HSE06's conduction-band bottom. Not all of that study's levels are settled.", "At a charge of −1, it has 4 S at 2.46 Å, where Mg had 4 S at 2.45 Å. At a charge of +1, it has 4 S at 2.37 to 2.52 Å, where Mg had 4 S at 2.45 Å, and 2 S atoms have moved 0.9 Å off their sites."]}, "run_times": {"this_property": ["Our DFT code, r²SCAN DFPT permittivity and Born charges with their ground state (14 atoms, 4×4×4 k-mesh, further k-points of its own for the field's response): 14 s on 16 vCPUs (AMD EPYC).", "Our DFT code, RPA@r²SCAN dielectric matrix at one q-point with its ground state (14 atoms, 1 k-point, 1,264 empty bands, 150 eV screening cutoff): 20 s on 16 vCPUs (AMD EPYC).", "Our DFT code, DD-RSH-CAM single point (14 atoms, 3×3×3 k-mesh): 25 s on 16 vCPUs (AMD EPYC).", "Our DFT code, r²SCAN single point (14 atoms, 3×3×3 k-mesh): 5 s on 4 vCPUs (AMD EPYC).", "Our DFT code, HSE06 single point (14 atoms, 3×3×3 k-mesh): 14 s on 16 vCPUs (AMD EPYC).", "Our DFT code, r²SCAN single point with band energies (14 atoms, 4×4×4 k-mesh, bands at 4 k-points): 10 s on 4 vCPUs (AMD EPYC).", "Our DFT code, r²SCAN DFPT Γ-point phonons, permittivity and Born charges with their ground state (14 atoms, 4×4×4 k-mesh, further k-points of its own for the field's response): 40 s on 16 vCPUs (AMD EPYC).", "pydefect, finite-size charge corrections, 13 runs: 2 to 3 s each on 4 vCPUs, summing to 35 s.", "Its runs, timed or not, include those on the perfect crystal, and the semilocal search for the defect's structures."]}}